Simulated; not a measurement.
{"formula": "MgZnSe2", "space_group": "Pnma", "property": "relaxed structure and formation energy", "method": {"name": "r²SCAN+rVV10", "program": "dft"}, "notes": ["A learned potential took the relaxation's first steps, and DFT finished it. No distortion of lower symmetry was looked for, except any that an order of spins or orbitals brings, so the crystal may be unstable against one.", "The hull is built from a list of measured and predicted phases of these elements, in the same method. Most of those were relaxed by a learned potential and then loosely by DFT, which in a few left the potential's cell as it was.", "A label such as Se1 counts that element's sites, in the structure's order.", "The formation energy is relative to hcp Mg, hcp Zn and trigonal Se.", "The gap in r²SCAN+rVV10 is typically 20 to 30% too narrow, by our tests."], "caution": "Some of these results are doubtful; see the notes after them.", "structure": {"cell": {"a": 10.282, "b": 4.124, "c": 10.606}, "sites": [["Mg", "4c", 0.0415, 0.25, 0.1271], ["Zn", "4c", 0.116, 0.25, 0.5494], ["Se", "4c", 0.3486, 0.25, 0.535], ["Se", "4c", 0.475, 0.25, 0.1433]], "relaxed_in": "r²SCAN+rVV10", "before_relaxation": {"source": "a calculated one from the Alexandria database", "space_group": "Pnma", "cell": {"a": 10.456, "b": 4.19, "c": 10.749}, "sites": [["Mg", "4c", 0.038, 0.25, 0.1277], ["Zn", "4c", 0.1183, 0.25, 0.5492], ["Se", "4c", 0.3514, 0.25, 0.539], ["Se", "4c", 0.4748, 0.25, 0.1414]]}}, "values": {"formation_energy_eV_per_atom": -1.003, "energy_above_hull_meV_per_atom": 148, "cohesive_energy_eV_per_atom": 3.23, "band_gap_eV": 2.6, "gap_is_direct": true, "least_direct_gap_eV": 2.6, "density_g_per_cm3": 3.66, "volume_Å3_per_atom": 28.11, "magnetic_order": "none", "dimensions_of_bonding": 3, "is_polar": false, "nearest_neighbours_Å": {"Zn–Se": 2.4, "Mg–Se": 2.53}, "neighbours": {"Mg": "4 Se (1 at 2.53, 2 at 2.55 and 1 at 2.63 Å) [MgSe₄, with angles of 95, 108, 115 and 119°]", "Zn": "4 Se (1 at 2.40, 2 at 2.47 and 1 at 2.51 Å) [ZnSe₄ tetrahedron, angles 96 to 122°]", "Se1": "1 Zn at 2.40 Å and 3 Mg (2 at 2.55 and 1 at 2.63 Å)", "Se2": "3 Zn (2 at 2.47 and 1 at 2.51 Å) and 1 Mg at 2.53 Å"}, "shortest_distances_of_other_pairs_Å": {"Zn–Zn": 3.32, "Mg–Mg": 3.5}, "lowest_mixture_of_other_formulas": [{"formula": "MgSe", "space_group": "Fm-3m", "share_of_atoms": 0.5, "formation_energy_eV_per_atom": -1.473, "structure_is_from": "the Materials Project"}, {"formula": "ZnSe", "space_group": "F-43m", "share_of_atoms": 0.5, "formation_energy_eV_per_atom": -0.828, "structure_is_from": "the Materials Project"}], "energy_above_that_mixture_meV_per_atom": 148}, "notes_on_the_results": {"notes": ["In a separate calculation of its elastic constants at 0 K, a strain lowered the structure's energy, so it came out mechanically unstable. These values are for it undistorted.", "Through its 4 Se, Mg shares edges with 2 Mg, and corners with 2 Mg (Mg–Se–Mg 108°) and 6 Zn. Through its 4 Se, Zn shares edges with 2 Zn, and corners with 6 Mg and 2 Zn (Zn–Se–Zn 113°).", "Another structure of this formula, one from Alexandria in space group Pna2_1, lies 124 meV per atom below the crystal. That structure has a formation energy of −1.127 eV per atom and 24.2 Å³ per atom, and is listed with 16 atoms in its primitive cell. On its own mesh of k-points, that structure's gap is 2.6 eV in r²SCAN+rVV10.", "No moments survive from a start with parallel spins.", "The band gap is direct, at Γ."], "on_the_method": {"known_error": "On compounds with a large volume per atom in our tests, it missed measured formation enthalpies by 0.06 eV per atom and volumes by 1.7% on average. Its competing phases and elements may have used any of our builds. Put on one zero, their energies agreed within 0.13 meV per atom in nine of ten, but about one magnetic run in fifty ended in another state."}}, "run_times": {"relaxation_and_ground_state": ["The learned potential PET-MAD, first guess at the structure, which DFT may not use (16 atoms): 13 s on 4 vCPUs (Intel Xeon).", "r²SCAN+rVV10 single point (16 atoms, 24 k-points, spin-polarised): 27 s on 4 vCPUs (AMD EPYC).", "r²SCAN+rVV10 single point (16 atoms, 90 k-points): 9 s on 16 vCPUs (AMD EPYC).", "r²SCAN+rVV10 relaxation (16 atoms, 24 k-points, 5 steps): 9 s on 16 vCPUs (AMD EPYC).", "r²SCAN+rVV10 single point with band energies (16 atoms, 24 k-points, bands at 62 k-points): 13 s on 16 vCPUs (AMD EPYC).", "r²SCAN+rVV10 single point with band energies (16 atoms, 24 k-points, bands at 4 k-points): 13 s on 4 vCPUs (AMD EPYC).", "Together these used 12 vCPU-minutes."]}}